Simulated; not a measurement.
{"formula": "C19H15ClN4O", "space_group": "Cc", "property": "band gap", "method": {"name": "HSE06, without phonons or spin–orbit coupling, but for the values that name the coupling", "program": "dft", "known_error": ""}, "notes": ["Coordinates of k are in the reciprocal axes of the conventional cell."], "values": {"band_gap_eV": 3.58, "gap_type": "direct", "valence_top_at": "zone-boundary point k = (0, 1, 0)", "conduction_bottom_at": "zone-boundary point k = (0, 1, 0)", "least_direct_gap_eV": 3.58, "band_gap_with_spin_orbit_eV": 3.58}, "structure": {"cell": {"a": 13.6, "b": 14.933, "c": 8.104, "beta": 101.76}, "sites": [["C", "4a", 0, 0.0222, 0], ["C", "4a", 0.0096, 0.3289, 0.0699], ["C", "4a", 0.0139, 0.2505, 0.3097], ["C", "4a", 0.0211, 0.3843, 0.9364], ["C", "4a", 0.0613, 0.3202, 0.2427], ["C", "4a", 0.0618, 0.0988, 0.6505], ["C", "4a", 0.0826, 0.1794, 0.739], ["C", "4a", 0.1365, 0.3739, 0.345], ["C", "4a", 0.1423, 0.0399, 0.6394], ["C", "4a", 0.1816, 0.2001, 0.8106], ["C", "4a", 0.2415, 0.0603, 0.7119], ["C", "4a", 0.2601, 0.1412, 0.7967], ["C", "4a", 0.2994, 0.4442, 0.8828], ["C", "4a", 0.3595, 0.2403, 0.3959], ["C", "4a", 0.3696, 0.1829, 0.2661], ["C", "4a", 0.3674, 0.4046, 0.0363], ["C", "4a", 0.4306, 0.2348, 0.5453], ["C", "4a", 0.4509, 0.1234, 0.2871], ["C", "4a", 0.4717, 0.4423, 0.0598], ["H", "4a", 0.0227, 0.2252, 0.7511], ["H", "4a", 0.0317, 0.2232, 0.4357], ["H", "4a", 0.0819, 0.432, 0.9489], ["H", "4a", 0.1406, 0.0834, 0.0076], ["H", "4a", 0.1523, 0.3581, 0.4799], ["H", "4a", 0.1981, 0.2631, 0.8772], ["H", "4a", 0.2523, 0.4652, 0.5387], ["H", "4a", 0.3024, 0.0152, 0.7015], ["H", "4a", 0.2975, 0.2872, 0.3808], ["H", "4a", 0.3157, 0.1842, 0.1475], ["H", "4a", 0.3369, 0.1586, 0.853], ["H", "4a", 0.3349, 0.4154, 0.1478], ["H", "4a", 0.3694, 0.3321, 0.0173], ["H", "4a", 0.3886, 0.3322, 0.7126], ["H", "4a", 0.4552, 0.4272, 0.4246], ["O", "4a", 0.2972, 0.414, 0.7388], ["N", "4a", 0.1018, 0.0335, 0.0492], ["N", "4a", 0.1821, 0.4398, 0.2885], ["N", "4a", 0.2458, 0.4851, 0.4148], ["N", "4a", 0.4373, 0.2825, 0.6926], ["Cl", "4a", 0.4651, 0.0571, 0.1171]], "relaxed_in": "r²SCAN+rVV10", "starting_structure": "a measured one from the Crystallography Open Database"}, "ground_state": {"method": "r²SCAN+rVV10", "program": "dft", "energy_above_hull_meV_per_atom": 242, "band_gap_eV": 2.85, "magnetic_order": "none"}, "notes_on_the_results": {"notes": ["Spin–orbit coupling doesn't change the gap in r²SCAN on this structure, and so is taken not to change HSE06's."]}, "run_times": {"this_property": ["HSE06 single point with band energies (80 atoms, 12 k-points, bands at 3 k-points): 70 s on 32 vCPUs (Intel Xeon).", "r²SCAN single point, 2 runs (80 atoms): 9 s (12 k-points) and 44 s (54 k-points) on 16 vCPUs (Intel Xeon).", "r²SCAN single point with band energies, 3 runs (80 atoms, 12 k-points): from 21 s (bands at 17 k-points) to 66 s (bands at 62 k-points) on 16 vCPUs (Intel Xeon), summing to 1.9 min.", "r²SCAN+SOC single point with band energies (80 atoms, 12 k-points, with a search for the band edges over many further k-points): 4.8 min on 16 vCPUs (Intel Xeon).", "Together these used 2.6 vCPU-hours.", "Of these, the runs added for a study of the band edges with spin–orbit coupling (methods run: r²SCAN, r²SCAN+SOC) used 2.0 vCPU-hours.", "A calculation may also rest on runs that weren't added for it."]}}